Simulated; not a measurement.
{"formula": "MgAs2O4", "space_group": "P4_2/mbc", "property": "infrared spectrum", "method": {"name": "r²SCAN, from the harmonic vibrations at Γ and the Born charges", "program": "dft", "known_error": "In our tests of r²SCAN on 200 measured infrared and Raman lines of 41 crystals, half of the frequencies were within 1.6% and nine in ten within 7%, soft ones worst, but no intensity was compared with a measurement."}, "notes": ["By symmetry, the optical modes are 5A1g + 7B1g + 5B2g + 9Eg, seen in Raman spectra alone; 4A2u + 12Eu, seen in infrared spectra alone; and 3A1u + 7A2g + 5B1u + 3B2u, seen in neither.", "Only a few kinds of bond are examined in naming a mode's motion, so it may also stretch others.", "The lines are at their harmonic, transverse frequencies. Stability away from Γ wasn't calculated. Intensities are areas, averaged over directions and for a mole of the formula as it's written. A relative one has the largest as 100, and is null where symmetry forbids the line. Brackets give the direction of the field that is absorbed. Only the main shares of the kinetic energy are given.", "The remaining notes are on the crystal's structure and ground state.", "The gap in r²SCAN is typically 20 to 30% too narrow, by our tests."], "caution": "The crystal's structure or ground state is in some doubt; see the notes after the results.", "structure": {"cell": {"a": 8.304, "c": 5.684}, "sites": [["Mg", "4d", 0, 0.5, 0.25], ["As", "8h", 0.1709, 0.187, 0], ["O", "8g", 0.1838, 0.6838, 0.25], ["O", "8h", 0.1313, 0.3907, 0]], "relaxed_in": "r²SCAN", "starting_structure": "a calculated one from the Alexandria database"}, "values": {"infrared_active_lines": 16, "strongest_line_cm-1": 430, "its_intensity_km_per_mol": 1760, "total_intensity_km_per_mol": 4723, "highest_polar_longitudinal_frequency_cm-1": 830, "lines": [{"frequency_cm-1": 55, "symmetry": "B1g", "relative_intensity": null, "raman_active": true, "kinetic_energy": "As 71%, O 29%"}, {"frequency_cm-1": 82, "symmetry": "Eg", "relative_intensity": null, "raman_active": true, "kinetic_energy": "As 84%"}, {"frequency_cm-1": 96, "symmetry": "B1u", "relative_intensity": null, "raman_active": false, "kinetic_energy": "As 86%"}, {"frequency_cm-1": 106, "symmetry": "A2g", "relative_intensity": null, "raman_active": false, "kinetic_energy": "As 72%, O 28%"}, {"frequency_cm-1": 108, "symmetry": "Eu (⊥ c)", "relative_intensity": 1, "raman_active": false, "kinetic_energy": "As 71%, O 24%"}, {"frequency_cm-1": 137, "symmetry": "A2u (∥ c)", "relative_intensity": 3, "raman_active": false, "kinetic_energy": "O 68%, As 20%"}, {"frequency_cm-1": 146, "symmetry": "Eu (⊥ c)", "relative_intensity": 0, "raman_active": false, "kinetic_energy": "As 66%, O 24%"}, {"frequency_cm-1": 146, "symmetry": "A1g", "relative_intensity": null, "raman_active": true, "kinetic_energy": "As 72%, O 28%"}, {"frequency_cm-1": 147, "symmetry": "A2g", "relative_intensity": null, "raman_active": false, "kinetic_energy": "As 76%, O 23%"}, {"frequency_cm-1": 148, "symmetry": "B1u", "relative_intensity": null, "raman_active": false, "kinetic_energy": "O 78%, Mg 22%"}, {"frequency_cm-1": 153, "symmetry": "B2g", "relative_intensity": null, "raman_active": true, "kinetic_energy": "As 69%, O 31%"}, {"frequency_cm-1": 164, "symmetry": "Eg", "relative_intensity": null, "raman_active": true, "kinetic_energy": "O 86%"}, {"frequency_cm-1": 174, "symmetry": "B1g", "relative_intensity": null, "raman_active": true, "kinetic_energy": "As 84%, O 16%"}, {"frequency_cm-1": 175, "symmetry": "Eu (⊥ c)", "relative_intensity": 0, "raman_active": false, "kinetic_energy": "O 49%, As 48%"}, {"frequency_cm-1": 183, "symmetry": "Eg", "relative_intensity": null, "raman_active": true, "kinetic_energy": "Mg 54%, As 29%, O 17%"}, {"frequency_cm-1": 192, "symmetry": "A1g", "relative_intensity": null, "raman_active": true, "kinetic_energy": "As 56%, O 44%"}, {"frequency_cm-1": 209, "symmetry": "B2g", "relative_intensity": null, "raman_active": true, "kinetic_energy": "As 72%, O 28%"}, {"frequency_cm-1": 209, "symmetry": "B1u", "relative_intensity": null, "raman_active": false, "kinetic_energy": "O 69%, Mg 30%"}, {"frequency_cm-1": 226, "symmetry": "A2g", "relative_intensity": null, "raman_active": false, "kinetic_energy": "O 81%"}, {"frequency_cm-1": 233, "symmetry": "Eu (⊥ c)", "relative_intensity": 1, "raman_active": false, "kinetic_energy": "O 46%, As 33%, Mg 21%"}, {"frequency_cm-1": 240, "symmetry": "A2u (∥ c)", "relative_intensity": 0, "raman_active": false, "kinetic_energy": "O 64%, Mg 31%"}, {"frequency_cm-1": 254, "symmetry": "A1u", "relative_intensity": null, "raman_active": false, "kinetic_energy": "As 83%, O 17%"}, {"frequency_cm-1": 261, "symmetry": "B2u", "relative_intensity": null, "raman_active": false, "kinetic_energy": "As 89%"}, {"frequency_cm-1": 269, "symmetry": "Eg", "relative_intensity": null, "raman_active": true, "kinetic_energy": "Mg 57%, As 25%, O 18%"}, {"frequency_cm-1": 292, "symmetry": "B1g", "relative_intensity": null, "raman_active": true, "kinetic_energy": "O 91%"}, {"frequency_cm-1": 316, "symmetry": "Eu (⊥ c)", "relative_intensity": 8, "raman_active": false, "kinetic_energy": "O 50%, Mg 46%"}, {"frequency_cm-1": 329, "symmetry": "Eu (⊥ c)", "relative_intensity": 0, "raman_active": false, "kinetic_energy": "As 42%, O 32%, Mg 26%"}, {"frequency_cm-1": 332, "symmetry": "B1g", "relative_intensity": null, "raman_active": true, "kinetic_energy": "O 71%, As 15%"}, {"frequency_cm-1": 337, "symmetry": "Eg", "relative_intensity": null, "raman_active": true, "kinetic_energy": "Mg 58%, As 32%"}, {"frequency_cm-1": 350, "symmetry": "A1g", "relative_intensity": null, "raman_active": true, "kinetic_energy": "O 53%, As 47%"}, {"frequency_cm-1": 376, "symmetry": "Eg", "relative_intensity": null, "raman_active": true, "kinetic_energy": "O 98%"}, {"frequency_cm-1": 388, "symmetry": "Eu (⊥ c)", "relative_intensity": 33, "raman_active": false, "kinetic_energy": "O 76%"}, {"frequency_cm-1": 397, "symmetry": "A2g", "relative_intensity": null, "raman_active": false, "kinetic_energy": "O 81%"}, {"frequency_cm-1": 401, "symmetry": "B2g", "relative_intensity": null, "raman_active": true, "kinetic_energy": "O 65%, As 35%"}, {"frequency_cm-1": 420, "symmetry": "A1u", "relative_intensity": null, "raman_active": false, "kinetic_energy": "O 83%, As 17%"}, {"frequency_cm-1": 426, "symmetry": "B1u", "relative_intensity": null, "raman_active": false, "kinetic_energy": "O 83%", "motion": "stretches As–O"}, {"frequency_cm-1": 430, "symmetry": "A2u (∥ c)", "relative_intensity": 100, "raman_active": false, "kinetic_energy": "O 88%", "motion": "stretches As–O"}, {"frequency_cm-1": 430, "symmetry": "Eg", "relative_intensity": null, "raman_active": true, "kinetic_energy": "O 84%", "motion": "stretches As–O"}, {"frequency_cm-1": 464, "symmetry": "Eu (⊥ c)", "relative_intensity": 10, "raman_active": false, "kinetic_energy": "Mg 49%, O 36%"}, {"frequency_cm-1": 466, "symmetry": "Eg", "relative_intensity": null, "raman_active": true, "kinetic_energy": "O 86%"}, {"frequency_cm-1": 483, "symmetry": "A2u (∥ c)", "relative_intensity": 28, "raman_active": false, "kinetic_energy": "O 54%, Mg 46%"}, {"frequency_cm-1": 484, "symmetry": "B1u", "relative_intensity": null, "raman_active": false, "kinetic_energy": "O 57%, Mg 42%"}, {"frequency_cm-1": 485, "symmetry": "B2u", "relative_intensity": null, "raman_active": false, "kinetic_energy": "O 94%"}, {"frequency_cm-1": 506, "symmetry": "B1g", "relative_intensity": null, "raman_active": true, "kinetic_energy": "Mg 78%, O 16%"}, {"frequency_cm-1": 519, "symmetry": "A1g", "relative_intensity": null, "raman_active": true, "kinetic_energy": "O 85%, As 15%"}, {"frequency_cm-1": 520, "symmetry": "A2g", "relative_intensity": null, "raman_active": false, "kinetic_energy": "Mg 84%"}, {"frequency_cm-1": 520, "symmetry": "B2u", "relative_intensity": null, "raman_active": false, "kinetic_energy": "O 95%"}, {"frequency_cm-1": 551, "symmetry": "Eg", "relative_intensity": null, "raman_active": true, "kinetic_energy": "O 87%"}, {"frequency_cm-1": 552, "symmetry": "Eu (⊥ c)", "relative_intensity": 16, "raman_active": false, "kinetic_energy": "O 72%, As 16%"}, {"frequency_cm-1": 558, "symmetry": "A1u", "relative_intensity": null, "raman_active": false, "kinetic_energy": "O 100%"}, {"frequency_cm-1": 565, "symmetry": "B2g", "relative_intensity": null, "raman_active": true, "kinetic_energy": "O 89%"}, {"frequency_cm-1": 592, "symmetry": "Eu (⊥ c)", "relative_intensity": 5, "raman_active": false, "kinetic_energy": "O 89%", "motion": "stretches As–O"}, {"frequency_cm-1": 597, "symmetry": "A2g", "relative_intensity": null, "raman_active": false, "kinetic_energy": "O 88%", "motion": "stretches As–O"}, {"frequency_cm-1": 650, "symmetry": "B1g", "relative_intensity": null, "raman_active": true, "kinetic_energy": "O 87%", "motion": "stretches As–O"}, {"frequency_cm-1": 753, "symmetry": "Eu (⊥ c)", "relative_intensity": 56, "raman_active": false, "kinetic_energy": "O 88%", "motion": "stretches As–O"}, {"frequency_cm-1": 779, "symmetry": "B1g", "relative_intensity": null, "raman_active": true, "kinetic_energy": "O 89%", "motion": "stretches As–O"}, {"frequency_cm-1": 792, "symmetry": "Eu (⊥ c)", "relative_intensity": 8, "raman_active": false, "kinetic_energy": "O 87%", "motion": "stretches As–O"}, {"frequency_cm-1": 805, "symmetry": "A1g", "relative_intensity": null, "raman_active": true, "kinetic_energy": "O 90%", "motion": "stretches As–O"}, {"frequency_cm-1": 825, "symmetry": "A2g", "relative_intensity": null, "raman_active": false, "kinetic_energy": "O 89%", "motion": "stretches As–O"}, {"frequency_cm-1": 853, "symmetry": "B2g", "relative_intensity": null, "raman_active": true, "kinetic_energy": "O 87%", "motion": "stretches As–O"}]}, "ground_state": {"method": "r²SCAN", "program": "dft", "energy_above_hull_meV_per_atom": 0, "magnetic_order": "none"}, "notes_on_the_results": {"notes": ["The Born charges, as means over directions and each element's atoms, are 2.22 for Mg, 2.70 for As and −1.90 for O. A line's dipole needn't follow from the mean Born charges, since their principal values run from 1.71 to 3.60 for As and from −3.77 to −0.79 for O.", "The remaining notes are on the crystal's structure and ground state.", "Learned potentials relaxed some other structures of this formula and put them higher, and DFT didn't calculate them, so one may still be lower."]}, "run_times": {"this_property": ["r²SCAN DFPT Γ-point phonons, permittivity and Born charges with their ground state (28 atoms, 24 k-points, further k-points of its own for the field's response): 54 s on 16 vCPUs (AMD EPYC)."]}}